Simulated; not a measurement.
{"formula": "Ag2ZrS3", "space_group": "C2/m", "property": "spin–orbit splittings at the band edges", "method": {"name": "r²SCAN with spin–orbit coupling", "program": "dft", "known_error": "In our tests on 11 semiconductors with no atom heavier than tellurium, r²SCAN's split-off energies were typically 5% under the measured ones (in Carrier and Wei, arXiv:cond-mat/0403409), while its gaps are usually too narrow, and its spin splittings have had only one test against measurement (Sakano et al., arXiv:1205.3005)."}, "notes": ["The bands, and so the gap, were made self-consistent with spin–orbit coupling, with no atom moved.", "The crystal has an inversion, which with time reversal keeps every level twofold, so no band's spins are split.", "Coordinates of k are in the reciprocal axes of the conventional cell.", "The remaining notes are on the crystal's structure and ground state.", "r²SCAN puts Cu's and Ag's filled d levels too high, so such a compound's gap is typically 0.6 to 1.1 eV too narrow, and can close."], "values": {"r²SCAN_gap_without_the_coupling_eV": 1.1, "r²SCAN_gap_with_the_coupling_eV": 1.08, "valence_top_at": "near k = (0.75, 0, −0.12)", "conduction_bottom_at": "zone-boundary point k = (0, 0, 0.5)", "valence_spin_splitting_meV": 0, "valence_spin_splitting_coefficient_α_eV_Å": 0, "conduction_spin_splitting_meV": 0, "conduction_spin_splitting_coefficient_α_eV_Å": 0}, "structure": {"cell": {"a": 19.239, "b": 3.828, "c": 7.066, "beta": 90.96}, "sites": [["Ag", "4i", 0.0228, 0, 0.3092], ["Ag", "4i", 0.3088, 0, 0.0269], ["Zr", "4i", 0.3458, 0, 0.5637], ["S", "4i", 0.1054, 0, 0.6354], ["S", "4i", 0.2364, 0, 0.3055], ["S", "4i", 0.4174, 0, 0.8519]], "relaxed_in": "r²SCAN", "starting_structure": "a calculated one from the Open Quantum Materials Database"}, "ground_state": {"method": "r²SCAN", "program": "dft", "energy_above_hull_meV_per_atom": 29, "magnetic_order": "none"}, "notes_on_the_results": {"notes": ["Without the coupling, neither edge is a threefold level that lies clear of the other bands, so no split-off energy is given."]}, "run_times": {"this_property": ["r²SCAN+SOC single point with band energies (12 atoms, 36 k-points, with a search for the band edges over many further k-points): 13 s on 16 vCPUs (AMD EPYC)."]}}